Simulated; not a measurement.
{"formula": "V5Te8", "space_group": "C2/m", "property": "surface energy and work function", "of": {"face": "(2 0 -1)", "termination": "half a plane of V, with Te at 1.27 Å beneath it as cut"}, "method": {"name": "r²SCAN+rVV10 on a slab", "program": "dft", "known_error": "In our r²SCAN tests on four faces of Fe and Ni, work functions were 0.25 to 1.0 eV too low, and Fe's mean surface energy matched measurement; other magnets' are untested."}, "notes": ["The surface stress is rough: in our test on one face of a metal, it went from 0.8 to 1.9 N/m with the mesh and the thickness.", "The moments are sizes, for each element's outermost atoms, however deep those lie. Each is within a sphere whose radius is about 0.4 of its atom's shortest bond, so a change in that bond at the face changes the value by that alone.", "The cut leaves half of one plane on each side, and a face that ends in a whole plane can have very different values.", "The cut breaks 5.8 V–Te (2.75 to 2.76 Å) and 1.9 V–V (3.27 Å) bonds per nm², for the two new faces together.", "The slab is bare and stoichiometric. A learned potential (PET-OMat) chose its cut and starting positions, from which r²SCAN+rVV10 relaxed it. A reconstruction may have been missed, and no other thickness was tried.", "The values leave out spin–orbit coupling.", "The remaining notes are on the crystal's structure and ground state.", "r²SCAN+rVV10 can give a metal moments that are too large, or that the real one lacks, and can choose the wrong order.", "r²SCAN's large moments on V made several metals' volumes over 5% too large in our tests."], "caution": "Some of these results are doubtful; see the notes after them.", "values": {"surface_energy_J_per_m2": 0.63, "work_function_eV": 4.62, "tensile_surface_stress_averaged_over_directions_N_per_m": 0.8, "outer_atoms_move_out_from_slab_middle_A": {"V": -0.44}, "moment_within_spheres_of_topmost_atoms_μB": {"V": 2.33}, "their_moment_within_spheres_in_the_crystal_μB": {"V": 1.97}}, "structure": {"cell": {"a": 12.463, "b": 7.867, "c": 8.974, "beta": 132.85}, "sites": [["V", "2a", 0, 0, 0], ["V", "4h", 0, 0.2853, 0.5], ["V", "4i", 0.2846, 0, 0.0478], ["Te", "4i", 0.0138, 0, 0.3199], ["Te", "4i", 0.4281, 0, 0.6533], ["Te", "8j", 0.2074, 0.2518, 0.1662]], "relaxed_in": "r²SCAN+rVV10", "starting_structure": "a calculated one from the Materials Project", "slab": {"atoms": 52, "thickness_A": 12.5, "surface_cell": {"a": 7.67, "b": 13.51, "gamma": 91.7}}}, "ground_state": {"method": "r²SCAN+rVV10", "program": "dft", "energy_above_hull_meV_per_atom": 17, "magnetic_order": "ferromagnetic"}, "notes_on_the_results": {"notes": ["The slab was started in the crystal's magnetic order, and no other was tried, but the spins of some V atoms near a face turned over.", "Another cut of this face gives 0.64 J/m², as the mean of its two sides.", "The remaining notes are on the crystal's structure and ground state.", "Learned potentials relaxed some other structures of this formula and put them higher, and DFT didn't calculate them, so one may still be lower."]}, "run_times": {"this_property": ["The learned potential PET-OMat, first guess at the structure, which DFT may not use (13 atoms): 11 s on 4 vCPUs (AMD EPYC).", "The learned potential PET-OMat, screening and relaxations of candidate slabs, 3 runs (at most 96 atoms): from 57 s (1 face) to 4.4 min (13 faces) on 16 vCPUs, summing to 8.1 min.", "r²SCAN+rVV10 relaxation in a fixed cell, 6 runs (spin-polarised, cell with vacuum): from 1.7 min (26 atoms, 25 k-points, 5 steps) to 8.0 min (52 atoms, 15 k-points, 8 steps) on 16 vCPUs (AMD EPYC), summing to 19 min.", "r²SCAN+rVV10 single point, 10 runs (spin-polarised): from 58 s (13 atoms, 640 k-points) to 4.4 min (52 atoms, 32 k-points, cell with vacuum) on 16 vCPUs (AMD EPYC), summing to 19 min.", "Together these used 12 vCPU-hours.", "These runs were for 6 cuts of its faces together."]}}